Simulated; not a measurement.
{"formula": "RbSrTaS4", "space_group": "P2_1/m", "property": "relaxed structure and formation energy", "method": {"name": "r²SCAN+rVV10", "program": "dft"}, "notes": ["A learned potential took the relaxation's first steps, and DFT finished it. No distortion of lower symmetry was looked for, except any that an order of spins or orbitals brings, so the crystal may be unstable against one.", "The values with spin–orbit coupling rest on a further run, with no atom moved. All the others leave it out.", "The hull is built from a list of measured and predicted phases of these elements, in the same method. Most of those were relaxed by a learned potential and then loosely by DFT, which in a few left the potential's cell as it was.", "In our tests the cohesive energies of 22 transition metals missed by 0.4 eV per atom on average, and a compound carries its elements' errors in proportion.", "A label such as S1 counts that element's sites, in the structure's order.", "Our list of phases has no other structure of this formula, so none was compared.", "The gap in r²SCAN+rVV10 is typically 20 to 30% too narrow, by our tests."], "structure": {"cell": {"a": 6.967, "b": 6.883, "c": 8.99, "beta": 107.9}, "sites": [["Rb", "2e", 0.2214, 0.25, 0.4338], ["Sr", "2e", 0.2697, 0.25, 0.9486], ["Ta", "2e", 0.7129, 0.25, 0.8144], ["S", "2e", 0.9048, 0.25, 0.0684], ["S", "2e", 0.9105, 0.25, 0.6554], ["S", "4f", 0.5008, 0.0073, 0.2284]], "relaxed_in": "r²SCAN+rVV10", "before_relaxation": {"source": "a calculated one from the Alexandria database", "space_group": "P2_1/m", "cell": {"a": 7.092, "b": 7.043, "c": 9.202, "beta": 106.99}, "sites": [["Rb", "2e", 0.2233, 0.25, 0.4334], ["Sr", "2e", 0.272, 0.25, 0.9492], ["Ta", "2e", 0.7215, 0.25, 0.8213], ["S", "2e", 0.91, 0.25, 0.0677], ["S", "2e", 0.919, 0.25, 0.6646], ["S", "4f", 0.489, 0.0039, 0.2197]]}}, "values": {"formation_energy_eV_per_atom": -1.676, "energy_above_hull_meV_per_atom": 0, "cohesive_energy_eV_per_atom": 5.02, "band_gap_eV": 2.83, "gap_is_direct": false, "least_direct_gap_eV": 2.84, "density_g_per_cm3": 3.9, "volume_Å3_per_atom": 29.3, "magnetic_order": "none", "formation_energy_with_spin_orbit_eV_per_atom": -1.675, "band_gap_with_spin_orbit_eV": 2.82, "least_direct_gap_with_spin_orbit_eV": 2.84, "dimensions_of_bonding": 3, "is_polar": false, "nearest_neighbours_Å": {"Ta–S": 2.26, "Sr–S": 3.03, "Rb–S": 3.35}, "neighbours": {"Rb": "8 S at 3.35 to 3.59 Å", "Sr": "8 S (6 at 3.03 to 3.13 and 2 at 3.64 Å) and 2 Ta at 3.64 and 3.69 Å [1 more S at 4.22 Å]", "Ta": "4 S (1 at 2.26 and 3 at 2.27 Å) [TaS₄ tetrahedron, angles 103 to 113°]", "S1": "1 Ta at 2.26 Å, 3 Sr (1 at 3.05 and 2 at 3.64 Å) and 1 Rb at 3.35 Å", "S2": "1 Ta at 2.27 Å, 1 Sr at 3.03 Å and 3 Rb (1 at 3.36 and 2 at 3.59 Å)", "S3": "1 Ta at 2.27 Å, 2 Sr at 3.04 and 3.13 Å and 2 Rb at 3.49 and 3.53 Å"}, "lowest_mixture_of_other_formulas": [{"formula": "Sr17Ta10S42", "space_group": "P1", "share_of_atoms": 0.58, "formation_energy_eV_per_atom": -1.81, "structure_is_from": "the Materials Project"}, {"formula": "Rb3TaS4", "space_group": "Pnma", "share_of_atoms": 0.336, "formation_energy_eV_per_atom": -1.5, "structure_is_from": "the Materials Project"}, {"formula": "RbTaS3", "space_group": "Pnma", "share_of_atoms": 0.084, "formation_energy_eV_per_atom": -1.33, "structure_is_by_analogy": true}], "energy_above_that_mixture_meV_per_atom": -11}, "notes_on_the_results": {"notes": ["Through its 8 S, Sr shares edges with 4 Sr and 4 Ta, and corners with 2 Sr. Through its 4 S, Ta shares edges with 4 Sr. That count leaves out Rb.", "The formation energy is relative to bcc Rb, fcc Sr (ferromagnetic in r²SCAN+rVV10, unlike the real metal; the moments lower that metal by about 8 meV per Sr atom), bcc Ta and orthorhombic S₈.", "The relaxed crystal is itself among the listed phases, one from Alexandria.", "No moments survive from a start with parallel spins.", "The band gap is indirect, from a point near k = (0.33, 0, 0.25) to Γ. The least direct gap lies at Γ. Here k is in the reciprocal axes of the conventional cell."], "on_the_method": {"known_error": "On compounds with a large volume per atom in our tests, it missed measured formation enthalpies by 0.06 eV per atom and volumes by 1.7% on average. Its competing phases and elements may have used any of our builds. Put on one zero, their energies agreed within 0.13 meV per atom in nine of ten, but about one magnetic run in fifty ended in another state."}}, "run_times": {"relaxation_and_ground_state": ["The learned potential PET-MAD, first guess at the structure, which DFT may not use (14 atoms): 21 s on 4 vCPUs (AMD EPYC).", "r²SCAN+rVV10 single point, 2 runs (14 atoms): 16 s (18 k-points) and 30 s (24 k-points, spin-polarised) on 4 vCPUs (Intel Xeon).", "r²SCAN+rVV10 single point (14 atoms, 96 k-points): 7 s on 16 vCPUs (AMD EPYC).", "r²SCAN+rVV10 relaxation (14 atoms, 24 k-points, 5 steps): 10 s on 16 vCPUs (AMD EPYC).", "r²SCAN+rVV10 single point with band energies, 2 runs (14 atoms, 24 k-points): 6 s (bands at 27 k-points) and 13 s (bands at 76 k-points) on 16 vCPUs (AMD EPYC).", "r²SCAN+rVV10+SOC single point with band energies (14 atoms, 18 k-points, bands at 13 k-points): 7 s on 16 vCPUs (AMD EPYC).", "Together these used 16 vCPU-minutes."]}}